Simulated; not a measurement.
{"formula": "BaMgAg2Ga", "space_group": "Imm2", "property": "orbital make-up of the electronic states", "method": {"name": "r²SCAN, with Löwdin's projections of the states", "program": "our DFT code", "known_error": "In our tests on 61 crystals, our DFT code and VASP agreed within 0.05 eV on a centre and 1 point on a share nine times in ten, but another choice of orbitals often changes a share by 10 to 60% of itself, and typically moves a centre by 0.1 eV, or by 0.3 for an early metal's d and 0.7 for a metal's p."}, "notes": ["Our DFT code projects the states on free atoms' orbitals, made orthogonal by Löwdin's method, and our own script averages over energy, so counts and shares are approximate.", "A shell's centre is the mean energy of the middle 80% of its filled states, over all its element's atoms, and its marks are the means around their 10% and 90% points. Its count includes its share of the bonds, so a formally empty shell has one too.", "Energies are from the Fermi level, and states are counted down to −12 eV, or −17 for Ba 5p, Ga 4s and Ga 4p. A shell may have gaps between its marks, so its centre is a mean and needn't be a level. Weight in a distant band can pull a mark far out, and the centre too.", "Densities of states are of both spins, and are converged to about 5%, except beside narrow peaks and in dips. Those at the Fermi level are averaged over about 0.1 eV, so beside a steep edge they take in its tail.", "The rest of the states lies in shells that aren't named, such as most elements' outer s, or in no orbital, as between the atoms. Most metals' empty p shells aren't projected on, so their neighbours' counts and shares take in part of that weight.", "The empty d shell of Ba is projected on for the shares, and not for the counts.", "The d shell of Ba is wide enough to take in part of the neighbours' states, so its weight at the Fermi level can be too high.", "These states are calculated without spin–orbit coupling, which would split Ba 5p."], "values": {"filled_shells": {"Ba 5p": {"electrons_per_atom": 6.0, "centre_eV": -13.85, "lower_mark_eV": -14.0, "upper_mark_eV": -13.6}, "Ag 4d": {"electrons_per_atom": 9.9, "centre_eV": -5.03, "lower_mark_eV": -5.5, "upper_mark_eV": -4.3}, "Ga 4s": {"electrons_per_atom": 1.6, "centre_eV": -6.09, "lower_mark_eV": -7.4, "upper_mark_eV": -2.1}, "Ga 4p": {"electrons_per_atom": 3.1, "centre_eV": -1.82, "lower_mark_eV": -5.2, "upper_mark_eV": -0.3}}, "states_at_the_fermi_level_per_eV_per_atom": 0.55, "mean_states_per_eV_per_atom_in_ranges_from_the_fermi_level": {"−1.5 to 0 eV": 0.42, "−0.3 to 0 eV": 0.48, "0 to 0.3 eV": 0.63, "0 to 1.5 eV": 0.52}, "shares_at_the_fermi_level_percent": {"Ga 4p": 39, "Ba 5d": 28, "Ag 4d": 4, "Ga 4s": 2, "the rest": 28}, "states_at_the_fermi_level_per_eV_per_atom_of_its_element": {"Ba 5d": 0.76, "Ag 4d": 0.054, "Ga 4s": 0.048, "Ga 4p": 1.07}}, "structure": {"cell": {"a": 4.36, "b": 4.726, "c": 12.065}, "sites": [["Ba", "2a", 0, 0, 0], ["Mg", "2b", 0, 0.5, 0.2547], ["Ag", "2a", 0, 0, 0.6084], ["Ag", "2b", 0, 0.5, 0.7549], ["Ga", "2a", 0, 0, 0.3793]], "relaxed_in": "r²SCAN", "starting_structure": "a calculated one from the Alexandria database"}, "ground_state": {"method": "r²SCAN", "program": "our DFT code", "energy_above_hull_meV_per_atom": 92, "magnetic_order": "none"}, "notes_on_the_results": {"notes": ["Within 1.5 eV of the Fermi level the density of states, per eV and atom and averaged over about 0.1 eV, is highest (0.65) at +0.20 eV. It stays above half of that from −1.28 to +1.43 eV. Within 1.5 eV of the Fermi level it is lowest (0.24) at the lower end of that range."]}, "run_times": {"this_property": ["Our DFT code, r²SCAN single point with density of states, 2 runs (5 atoms, 9×9×9 k-mesh, 16×16×16 k-mesh for the density of states): 35 to 67 s each on 16 vCPUs.", "Of these, the runs added for the analysis of the shells (methods run: r²SCAN) used 18 vCPU-minutes.", "Of these, the runs added for the analysis of the Fermi level (methods run: r²SCAN) used 9.3 vCPU-minutes.", "A calculation may also rest on runs that weren't added for it."]}}